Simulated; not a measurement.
{"formula": "Rb3HoTm2O6", "space_group": "C2/m", "property": "Bader charges", "method": {"name": "r²SCAN, with Bader's analysis of the density", "program": "our DFT code", "known_error": "In our tests on ten compounds of lanthanides with 4f in the core, our DFT code's charge on the lanthanide was 0.03 to 0.08 e higher than VASP's, and no other element's differed by more."}, "notes": ["A Bader charge is not an oxidation state: in a salt it's usually smaller, and in an alloy it also counts how the atoms share the space.", "Our own script averages the atoms' charges, and gives any maximum of the density on a bond between two like atoms of a non-metal or metalloid to those atoms.", "The remaining notes are on the crystal's structure and ground state.", "Ho and Tm are calculated as trivalent, with their 4f electrons held in the core, so those moments and levels are left out. Their PAW files are pslibrary's, regenerated with an added f projector that was set by agreement with VASP.", "Tm's empty 4f level may really lie below the conduction band, and narrow the gap.", "The gap in r²SCAN is usually too narrow, unless a real 4f level lies inside it."], "values": {"mean_charges_e": {"Rb": 0.81, "Ho": 2.12, "Tm": 2.14, "O": -1.47}, "mean_basin_volumes_Å3": {"Rb": 22.3, "Ho": 13.4, "Tm": 12.7, "O": 15.4}}, "structure": {"cell": {"a": 5.936, "b": 10.281, "c": 6.785, "beta": 106.95}, "sites": [["Rb", "2a", 0, 0, 0], ["Rb", "4g", 0, 0.3332, 0], ["Ho", "2d", 0, 0.5, 0.5], ["Tm", "4h", 0, 0.1667, 0.5], ["O", "4i", 0.2216, 0, 0.6736], ["O", "8j", 0.226, 0.3319, 0.6737]], "relaxed_in": "r²SCAN", "starting_structure": "a calculated one from the Alexandria database"}, "ground_state": {"method": "r²SCAN", "program": "our DFT code", "energy_above_hull_meV_per_atom": 1, "magnetic_order_without_4f_moments": "none"}, "run_times": {"this_property": ["Our DFT code, r²SCAN single point with Bader charges (12 atoms, 192 k-points): 22 s on 4 vCPUs (Intel Xeon)."]}}